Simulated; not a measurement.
{"formula": "PrP5", "space_group": "P2_1/m", "property": "electric field gradients and quadrupole couplings", "method": {"name": "r²SCAN", "program": "our DFT code", "known_error": "In our tests on 74 crystals, 83 quadrupole couplings of various elements lay typically 10% from the measured ones, and within 25% four times in five, though small ones can be far off."}, "notes": ["The gradients are for atoms at rest. Vzz is the tensor's principal value of largest size. A site's number counts its element's sites in the structure's order.", "The remaining notes are on the crystal's structure and ground state.", "Pr is calculated as trivalent, with its 4f electrons held in the core, so their moment and levels are left out. Its PAW file is pslibrary's, regenerated with an added f projector that was set by agreement with VASP."], "caution": "The crystal's structure or ground state is in some doubt; see the notes after the results.", "structure": {"cell": {"a": 5.089, "b": 9.616, "c": 5.498, "beta": 102.16}, "sites": [["Pr", "2e", 0.0092, 0.25, 0.3495], ["P", "2e", 0.2954, 0.25, 0.9026], ["P", "4f", 0.2964, 0.5305, 0.4009], ["P", "4f", 0.3862, 0.5897, 0.0489]], "relaxed_in": "r²SCAN", "starting_structure": "a calculated one from the Materials Project"}, "values": {"sites": {"Pr": {"Vzz_1e21_V_per_m2": null}, "P1": {"Vzz_1e21_V_per_m2": -11.3, "asymmetry": 0.5, "Vzz_axis": "along c"}, "P2": {"Vzz_1e21_V_per_m2": -10.4, "asymmetry": 0.77, "Vzz_axis": "at 90° to its shortest bond (to P)"}, "P3": {"Vzz_1e21_V_per_m2": -8.33, "asymmetry": 0.13, "Vzz_axis": "at 61° to its shortest bond (to P)"}}}, "ground_state": {"method": "r²SCAN", "program": "our DFT code", "energy_above_hull_meV_per_atom": 0, "magnetic_order_without_4f_moments": "none"}, "notes_on_the_results": {"notes": ["In 10²¹ V/m², Vzz comes out as +8.75 (asymmetry 0.39) at Pr. That isn't given as a value, since the 4f electrons are frozen as a round shell, which leaves out their own gradient.", "By Löwdin's projections, P1's p orbital along the axis of Vzz holds 1.55 electrons, and the two across it 1.05 each on average; P2's p orbital along the axis of Vzz holds 1.53 electrons, and the two across it 1.04 each on average; P3's p orbital along the axis of Vzz holds 1.37 electrons, and the two across it 0.99 each on average. These counts move charge from anions to cations, so they compare only between sites with like neighbours, and to about 0.03 electron. In our tests such counts followed large changes of a gradient, but not always those of about 10%.", "The remaining notes are on the crystal's structure and ground state.", "In r²SCAN, a gap as narrow as this crystal's is often half the real one, or less."]}, "run_times": {"this_property": ["Our DFT code, r²SCAN single point with electric field gradients (12 atoms, 144 k-points): 15 s on 4 vCPUs (AMD EPYC).", "Our DFT code, r²SCAN single point (12 atoms, 144 k-points): 22 s on 4 vCPUs (AMD EPYC).", "Together these used 2.5 vCPU-minutes."]}}